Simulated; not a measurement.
{"formula": "SrTiO3", "space_group": "P6_3/mmc", "property": "Bader charges", "method": {"name": "r²SCAN, with Bader's analysis of the density", "program": "our DFT code", "known_error": "In our tests on over 100 crystals, our DFT code's and VASP's mean charges of an element differed by 0.01 e in the median, and by about 0.3 e at most, in perchlorates, where our DFT code's match a calculation with all the electrons."}, "notes": ["Sites are numbered by element in the order of the structure's list, and are given only where an element's atoms differ by 0.05 e or more.", "A Bader charge is not an oxidation state: in a salt it's usually smaller, and in an alloy it also counts how the atoms share the space.", "Our own script averages the atoms' charges, and gives any maximum of the density on a bond between two like atoms of a non-metal or metalloid to those atoms.", "The remaining notes are on the crystal's structure and ground state.", "The gap in r²SCAN is typically 20 to 30% too narrow, by our tests."], "caution": "The crystal's structure or ground state is in some doubt; see the notes after the results.", "values": {"mean_charges_e": {"Sr": 1.64, "Ti": 2.32, "O": -1.32}, "charges_of_unlike_sites_e": {"Ti1": 2.36, "Ti2": 2.29}, "mean_basin_volumes_Å3": {"Sr": 16.1, "Ti": 6.6, "O": 13.0}}, "structure": {"cell": {"a": 5.576, "c": 13.743}, "sites": [["Sr", "2b", 0, 0, 0.25], ["Sr", "4f", "1/3", "2/3", 0.1037], ["Ti", "2a", 0, 0, 0], ["Ti", "4f", "1/3", "2/3", 0.6532], ["O", "6h", 0.5112, 0.0224, 0.25], ["O", "12k", 0.1644, 0.3288, 0.582]], "relaxed_in": "r²SCAN", "starting_structure": "a calculated one from the Materials Project"}, "ground_state": {"method": "r²SCAN", "program": "our DFT code", "energy_above_hull_meV_per_atom": 47, "magnetic_order": "none"}, "notes_on_the_results": {"notes": ["The remaining notes are on the crystal's structure and ground state.", "The crystal lies 47 meV per atom above another structure of this formula, one from the Materials Project in space group I4/mcm."]}, "run_times": {"this_property": ["Our DFT code, r²SCAN single point with Bader charges (30 atoms, 147 k-points): 31 s on 4 vCPUs (AMD EPYC)."]}}